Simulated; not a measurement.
{"formula": "Mg14FeCrO16", "space_group": "Pmmm", "property": "refractive index and optical absorption", "method": {"name": "r²SCAN+U by independent particles, moved to HSE06's gap, without excitons, local fields, phonons or spin–orbit coupling", "program": "dft", "known_error": "We have no test on magnets, and in our tests on 54 other crystals with direct gaps over 1.2 eV, it missed the refractive index measured below the gap by 3% on average."}, "notes": ["The onsets share the error of HSE06's gap. In our tests on 44 magnetic insulators of 3d metals, HSE06 missed the measured gap, mostly an edge of absorption, by 0.7 eV on average, and was usually too wide.", "The remaining notes are on the crystal's structure and ground state.", "In our tests on oxides, the gap in r²SCAN with a U missed measured ones by 0.5 eV on average, and was about as often too wide as too narrow.", "r²SCAN+U can choose the wrong magnetic order, or give one to a crystal that really has none."], "caution": "Some of these results are doubtful; see the notes after them.", "structure": {"cell": {"a": 4.196, "b": 8.417, "c": 8.572}, "sites": [["Mg", "1a", 0, 0, 0], ["Mg", "1e", 0, 0.5, 0], ["Mg", "2o", 0.5, 0.2503, 0], ["Mg", "2p", 0.5, 0.2521, 0.5], ["Mg", "2s", 0.5, 0, 0.2469], ["Mg", "2t", 0.5, 0.5, 0.2457], ["Mg", "4u", 0, 0.2511, 0.2476], ["Fe", "1c", 0, 0, 0.5], ["Cr", "1g", 0, 0.5, 0.5], ["O", "1b", 0.5, 0, 0], ["O", "1d", 0.5, 0, 0.5], ["O", "1f", 0.5, 0.5, 0], ["O", "1h", 0.5, 0.5, 0.5], ["O", "2m", 0, 0.2474, 0], ["O", "2n", 0, 0.2562, 0.5], ["O", "2q", 0, 0, 0.2452], ["O", "2r", 0, 0.5, 0.2346], ["O", "4v", 0.5, 0.2495, 0.2515]], "relaxed_in": "r²SCAN+U (U = 2.5 eV on Fe and 1 eV on Cr)", "starting_structure": "a calculated one from the Materials Project"}, "values": {"refractive_index_at_long_wavelengths": 1.73, "electronic_permittivity": 3.0, "refractive_index_at_589_nm": 1.75, "refractive_index_at_589_nm_by_polarisation": {"along a": 1.76, "along b": 1.76, "along c": 1.74}, "birefringence_at_long_wavelengths": 0.015, "birefringence_at_589_nm": 0.022, "abbe_number": null, "onset_of_direct_absorption_at_1_per_μm_eV": 3.09, "onset_above_band_gap_eV": 0.46, "onset_of_direct_absorption_at_10_per_μm_eV": 6.19, "direct_absorption_at_589_nm_per_μm": 0, "efficiency_of_an_ideal_solar_cell_0.5_μm_thick_by_direct_absorption_percent": 3.0}, "ground_state": {"method": "r²SCAN+U", "program": "dft", "energy_above_hull_meV_per_atom": 58, "magnetic_order": "antiferromagnetic"}, "notes_on_the_results": {"notes": ["Every transition is moved up by 1.40 eV, which makes the least direct gap 2.69 eV, as in HSE06. The band gap in HSE06 is 2.63 eV, and without phonons nothing is absorbed between the two. The calculated cell, of 64 atoms, is nearly 32 copies of a smaller one, whose bands it folds together, so the least direct gap here may be an indirect gap of that smaller cell.", "The transition across r²SCAN+U's least direct gap is forbidden or nearly so: its Kane energy 2|p|²/m is under 0.01 eV. No transition at that point up to 3.0 eV higher has a mean Kane energy of 1 eV.", "Direct absorption that is under 1 per μm, but can still matter in a thick piece, begins at the least direct gap of 2.69 eV.", "Some polarisation reaches 1 per μm at 2.69 eV, and each has done so by 4.61 eV. But they don't all reach it at once until 5.72 eV. By axis, it is first reached at 2.77 eV along a, 2.69 eV along b and 4.61 eV along c.", "The mean index rises by 0.0207 from 656 to 486 nm, for an Abbe number of 36.5, which doesn't count, since the crystal absorbs at or near those wavelengths.", "Sunlight (AM1.5G) offers 4.7 mA/cm² above the band gap of 2.63 eV, of which a film 500 nm thick on a mirror, with no reflection at its front, absorbs 1.4 by direct transitions. With only the radiative loss of a perfect absorber with that gap, a film's efficiency would be 3.0%. That is as uncertain as the absorption near the edge.", "The shift exceeds the gap that it corrects, so the strength of the absorption near the edge is uncertain. Where that absorption is strong, the index is uncertain too, even at long wavelengths. In a magnet one shift for all transitions is crude, and those within an ion's own shell, which colour many such crystals, are missing.", "The remaining notes are on the crystal's structure and ground state.", "The lowest calculated mixture of competing phases rests on the fitted energy of Fe, with which that metal's compounds are usually off by 0.1 eV for each of its atoms, and seldom by over 0.3. Alloys and other metal-rich compounds of Fe are left out in r²SCAN+U, and one of them might lower the mixture."]}, "run_times": {"this_property": ["HSE06 single point with band energies (64 atoms, 15 k-points, bands at 6 k-points, spin-polarised): 2.3 min on 32 vCPUs (Intel Xeon).", "r²SCAN+U single point with independent-particle optics (64 atoms, 90 k-points, 436 bands, k·p interpolation between the k-points, spin-polarised): 3.9 min on 16 vCPUs (AMD EPYC).", "r²SCAN+U single point with independent-particle optics (64 atoms, 90 k-points, 1 k-point for the optics, 96 empty bands, spin-polarised): 91 s on 16 vCPUs (AMD EPYC).", "Together these used 2.7 vCPU-hours."]}}